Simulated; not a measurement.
{"formula": "KSn2I5", "space_group": "I4/mcm", "property": "Raman spectrum", "method": {"name": "harmonic modes at Γ, from force constants by displacements in r²SCAN+rVV10, and Born charges and Raman tensors by perturbation theory in r²SCAN, with Placzek's formula for a powder's areas at 532 nm and 300 K, off resonance", "program": "The DFT code, with our own scripts for the modes, their symmetries and their areas", "known_error": "In our tests on 40 insulators, half of 110 measured Raman lines were met within 1.4%, and nine in ten within 7%; none of those crystals had an imaginary mode at Γ."}, "notes": ["Strongest means of largest area. Widths aren't calculated, and a narrow line may stand taller.", "Only a few kinds of bond are examined in naming a mode's motion, so it may also stretch others.", "Wavevectors q are in the reciprocal axes of the conventional cell.", "The values leave out spin–orbit coupling.", "The remaining notes are on the crystal's structure and ground state.", "The gap of a halide in r²SCAN+rVV10 is typically 25 to 35% too narrow, by our tests.", "With spin–orbit coupling a gap in r²SCAN+rVV10 is usually too narrow, so it needn't be nearer the real one than the gap without."], "caution": "Some of these results are doubtful; see the notes after them.", "values": {"lines_allowed_by_symmetry": 13, "strongest_line_cm-1": null, "strongest_line_percent_of_area": null, "strongest_line_efficiency_1e-9_per_cm_per_sr": null, "total_efficiency_1e-9_per_cm_per_sr": null, "lines": [{"frequency_cm-1": 38, "symmetry": "Eg", "area_percent_of_strongest": null, "kinetic_energy_and_motion": "Sn 59%, I 36%"}, {"frequency_cm-1": 49, "symmetry": "B1g", "area_percent_of_strongest": null, "kinetic_energy_and_motion": "Sn 95%; stretches Sn–I"}, {"frequency_cm-1": 51, "symmetry": "A1g", "area_percent_of_strongest": null, "kinetic_energy_and_motion": "Sn 64%, I 36%"}, {"frequency_cm-1": 52, "symmetry": "Eg", "area_percent_of_strongest": null, "kinetic_energy_and_motion": "I 91%"}, {"frequency_cm-1": 59, "symmetry": "Eg", "area_percent_of_strongest": null, "kinetic_energy_and_motion": "I 99%"}, {"frequency_cm-1": 60, "symmetry": "B1g", "area_percent_of_strongest": null, "kinetic_energy_and_motion": "I 95%"}, {"frequency_cm-1": 64, "symmetry": "B2g", "area_percent_of_strongest": null, "kinetic_energy_and_motion": "I 57%, Sn 43%"}, {"frequency_cm-1": 70, "symmetry": "A1g", "area_percent_of_strongest": null, "kinetic_energy_and_motion": "I 88%"}, {"frequency_cm-1": 71, "symmetry": "B2g", "area_percent_of_strongest": null, "kinetic_energy_and_motion": "I 99%"}, {"frequency_cm-1": 83, "symmetry": "Eg", "area_percent_of_strongest": null, "kinetic_energy_and_motion": "K 80%, I 20%"}, {"frequency_cm-1": 114, "symmetry": "Eg", "area_percent_of_strongest": null, "kinetic_energy_and_motion": "I 54%, Sn 40%; stretches Sn–I"}, {"frequency_cm-1": 116, "symmetry": "A1g", "area_percent_of_strongest": null, "kinetic_energy_and_motion": "I 76%, Sn 24%; stretches Sn–I"}, {"frequency_cm-1": 141, "symmetry": "B2g", "area_percent_of_strongest": null, "kinetic_energy_and_motion": "Sn 56%, I 44%; stretches Sn–I"}], "optical_modes_by_where_symmetry_allows_them": {"Raman": "3A1g + 2B1g + 3B2g + 5Eg", "infrared": "4A2u + 7Eu", "neither Raman nor infrared": "2A1u + 3A2g + 3B1u + B2u"}, "mean_electronic_permittivity": 6.05}, "structure": {"cell": {"a": 8.832, "c": 15.467}, "sites": [["K", "4a", 0, 0, 0.25], ["Sn", "8h", 0.1759, 0.6759, 0], ["I", "4c", 0, 0, 0], ["I", "16l", 0.1588, 0.6588, 0.3603]], "relaxed_in": "r²SCAN+rVV10", "starting_structure": "a calculated one from the Materials Project"}, "ground_state": {"method": "r²SCAN+rVV10", "program": "dft", "energy_above_hull_meV_per_atom": 4, "magnetic_order": "none"}, "notes_on_the_results": {"notes": ["Its lines under 50 cm⁻¹ aren't counted among the strongest, in the shares or in the efficiencies. They lie close to the laser's own line, and their areas go nearly as the inverse square of an unsure frequency. As calculated, and in percent of the strongest line above 50 cm⁻¹, those areas are 19 at 38 and 9 at 49 cm⁻¹.", "By the unsettled areas, the line of largest area above 50 cm⁻¹, at 116 cm⁻¹ and of symmetry A1g, has an efficiency of 3749 × 10⁻⁹ per cm and steradian, and 42% of the area of all the lines above 50 cm⁻¹. Together, they have 8965 × 10⁻⁹ per cm and steradian.", "No strongest line or area counts as a value, since the structure is unstable as calculated.", "In the vibration at 116 cm⁻¹, with the largest move of an atom taken as 0.1 Å, the first-order changes of length include +0.02 to +0.15 Å for Sn–I (2.99 to 3.26 Å long, and changing most at 2.99) and −0.02 to 0.00 Å for K–I (3.74 to 3.87 Å long, and changing most at 3.74).", "For the three strongest lines above 50 cm⁻¹ by the unsettled areas, the sites with at least 15% of the kinetic energy are: I2 (76%) and Sn (24%) in the A1g line at 116 cm⁻¹; I2 (88%) in the A1g line at 70 cm⁻¹; I2 (95%) in the B1g line at 60 cm⁻¹. An element's sites are numbered in the structure's order.", "With a least direct gap of only 1.67 eV in r²SCAN+rVV10, the Raman strengths are rough, and in our test a gap of 1.2 eV gave ZnO the wrong strongest line. They grow fast as a gap narrows, so any error in the gap shows in them, and a laser of 2.33 eV that is near the real gap, or above it, gives other strengths, by resonance.", "An imaginary frequency means that in r²SCAN+rVV10 the crystal would distort along that vibration. Moving the atoms along the vibration at 31i cm⁻¹ would lower the space group to Ima2 or Fmm2, or further, depending on how its components are combined.", "An imaginary mode, Eu at 31i cm⁻¹, isn't Raman-active, and so isn't among the lines.", "Its harmonic spectrum, by frozen waves, has a mode of 34i cm⁻¹ at q = (1/2, 1/2, 0), so the crystal may distort at 0 K, and all of this is for the undistorted structure."]}, "run_times": {"this_property": ["r²SCAN+rVV10 finite-difference Γ-point phonons with their ground state (16 atoms, 3×3×3 k-mesh): 72 s on 16 vCPUs (AMD EPYC).", "r²SCAN DFPT permittivity and Born charges with their ground state (16 atoms, 3×3×3 k-mesh, 4×4×4 k-mesh for the density and further k-points of its own for the field's response): 57 s on 16 vCPUs (AMD EPYC).", "r²SCAN DFPT Raman tensors and χ⁽²⁾ with their ground state (16 atoms, 3×3×3 k-mesh, 5×5×5 k-mesh for the density and further k-points of its own for the field's response): 7.9 min on 16 vCPUs (Intel Xeon).", "Together these used 2.7 vCPU-hours."]}}